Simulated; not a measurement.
{"formula": "Ni3Rh2Se8", "space_group": "C2/m", "property": "magnetic ground state among collinear orders", "method": {"name": "r²SCAN", "program": "dft", "known_error": "On metals of V to Ni other than oxides and halides in our tests, it told rightly whether a magnet has a net moment or is an antiferromagnet in 82 of 96, made strong magnets' net moments 14% too large on average, and gave moments to 13 of 22 that have no magnetic order. Its competing phases and elements may have used any of our builds. Put on one zero, their energies agreed within 0.13 meV per atom in nine of ten, but about one magnetic run in fifty ended in another state."}, "notes": ["The moments are spins alone, and a site's is that within a sphere whose radius is about 0.4 of its atom's shortest bond.", "A label such as Ni2 counts that element's sites, in the structure's order.", "Plain r²SCAN's moments in the antiferromagnetic metals that we tested were about right where the measured ones are large, but 1 to 2 μB too high where those are about 2 μB or less. Plain r²SCAN also gives moments, small or large, to many metals that have no magnetic order.", "Without a U, r²SCAN can turn an insulating sulfide or selenide with moments into a metal, as r²SCAN did GaV₄S₈ in our tests, though most such metals had no gap in HSE06 either."], "caution": "Some of these results are doubtful; see the notes after them.", "structure": {"cell": {"a": 10.714, "b": 7.26, "c": 6.181, "beta": 89.74}, "sites": [["Ni", "2a", 0, 0, 0], ["Ni", "4h", 0, 0.2491, 0.5], ["Rh", "4i", 0.2737, 0, 0.9654], ["Se", "4i", 0.1158, 0, 0.3293], ["Se", "4i", 0.3747, 0, 0.6194], ["Se", "8j", 0.1254, 0.2399, 0.8411]], "relaxed_in": "r²SCAN", "starting_structure": "a calculated one from the Alexandria database"}, "values": {"magnetic_order": "antiferromagnetic", "kind_of_order_is_decided_in_this_method": true, "net_moment_μB_per_formula_unit": 0.0, "site_moments_μB": {"Ni2": [0.7, -0.7]}, "list_of_orders": [{"order": "the ground state's order (spins opposed in all of the Ni2–Ni2 pairs at 3.62 Å, all at 3.64 Å, all at 5.35 Å and all at 6.17 Å)", "energy_meV_per_magnetic_atom": -26}, {"order": "spins opposed in none of the Ni2–Ni2 pairs at 3.62 Å, none at 3.64 Å, all at 5.35 Å and none at 6.17 Å", "energy_meV_per_magnetic_atom": -16.2}, {"order": "spins opposed in none of the Ni2–Ni2 pairs at 3.62 Å, all at 3.64 Å, half at 5.35 Å and none at 6.17 Å", "energy_meV_per_magnetic_atom": -15.3}, {"order": "spins opposed in none of the Ni2–Ni2 pairs at 3.62 Å, none at 3.64 Å, none at 5.35 Å and all at 6.17 Å", "energy_meV_per_magnetic_atom": -13.0}, {"order": "parallel spins", "energy_meV_per_magnetic_atom": 0}]}, "ground_state": {"method": "r²SCAN", "program": "dft", "energy_above_hull_meV_per_atom": 87}, "notes_on_the_results": {"notes": ["By their coarse meshes of k-points, the list's energies can be several meV off.", "Spins are opposed in all of the Ni2–Ni2 pairs at 3.62 Å and in all at 3.64 Å.", "This is the lowest state found from 13 collinear starts. The list's distances and energies, per magnetic atom, are from rougher runs with fewer k-points, on the structure relaxed from parallel spins. With the two compared states relaxed and with the full k-points, this state lies 28 meV per magnetic atom below parallel spins. The list leaves out further states, from −11.7 up. The atoms that count as magnetic here are 2/3 of the Ni."]}}